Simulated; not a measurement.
{"formula": "La2Fe9Al", "space_group": "Cmmm", "property": "electric field gradients and quadrupole couplings", "method": {"name": "r²SCAN", "program": "dft", "known_error": "In our tests on 74 crystals, none a known magnet or with a U, 83 quadrupole couplings lay typically 10% from the measured ones, but small ones can be far off, and in four salts with nearly degenerate d orbitals Fe's Mössbauer splittings were mostly 1.6 to 3 times too large."}, "notes": ["The gradients are for atoms at rest. Vzz is the tensor's principal value of largest size. A coupling is the size of eQVzz/h, for the isotope's tabulated quadrupole moment Q (Stone, IAEA, INDC(NDS)-0833, 2021). A site's number counts its element's sites in the structure's order.", "The gradients are those of the magnetic state, whose order, uneven filling of the orbitals or slight distortion can give a site a gradient or an asymmetry that the structure's symmetry forbids. Where it makes a site's atoms differ, the largest is given. An NQR line leaves out the hyperfine field of that order, which would split it.", "The remaining notes are on the crystal's structure and ground state.", "r²SCAN puts the magnetic metals Cr, Fe and Co too low in energy beside many of their compounds, so one that has been made can seem unstable, most of all where that element is among its competing phases.", "r²SCAN can give a metal moments that are too large, or that the real one lacks, and can choose the wrong order."], "caution": "Some of these results are doubtful; see the notes after them.", "structure": {"cell": {"a": 5.184, "b": 9.181, "c": 8.042}, "sites": [["La", "4k", 0, 0, 0.2387], ["Fe", "2b", 0.5, 0, 0], ["Fe", "4e", 0.25, 0.25, 0], ["Fe", "4f", 0.25, 0.25, 0.5], ["Fe", "8n", 0, 0.3284, 0.247], ["Al", "2c", 0.5, 0, 0.5]], "relaxed_in": "r²SCAN", "starting_structure": "a guess, made by putting other elements into another crystal's structure, and relaxing or resizing it with learned potentials"}, "values": {"sites": {"La": {"Vzz_1e21_V_per_m2": -7.2, "asymmetry": 0.96, "isotope": "139La", "quadrupole_coupling_size_MHz": 35.9, "highest_NQR_line_MHz": 6.92}, "Fe1": {"Vzz_1e21_V_per_m2": -7.32, "asymmetry": 0.77}, "Fe2": {"Vzz_1e21_V_per_m2": -5.97, "asymmetry": 0.97}, "Fe3": {"Vzz_1e21_V_per_m2": 8.17, "asymmetry": 0.56}, "Fe4": {"Vzz_1e21_V_per_m2": -7.94, "asymmetry": 0.3}, "Al": {"Vzz_1e21_V_per_m2": 2.51, "asymmetry": 0.75, "Vzz_axis": "along a", "isotope": "27Al", "quadrupole_coupling_size_MHz": 8.88, "highest_NQR_line_MHz": 2.45}}}, "ground_state": {"method": "r²SCAN", "program": "dft", "energy_above_hull_meV_per_atom": 135, "magnetic_order": "ferromagnetic"}, "notes_on_the_results": {"notes": ["By Löwdin's projections, Al's p orbital along the axis of Vzz holds 0.82 electrons, and the two across it 0.95 each on average. These counts move charge from anions to cations, so they compare only between sites with like neighbours, and to about 0.03 electron. In our tests an imbalance of under 0.2 electron followed the gradient poorly.", "At La, Fe1, Fe2, Fe3 and Fe4, a coarser mesh of k-points may change the gradient by up to a quarter, or by 0.04 × 10²¹ V/m² where it is small.", "Where the asymmetry is near 1, Vzz's sign and axis say little."]}, "run_times": {"this_property": ["r²SCAN single point with electric field gradients, 2 runs (12 atoms, spin-polarised): 49 s (480 k-points) and 82 s (1,008 k-points) on 16 vCPUs (Intel Xeon).", "r²SCAN single point (12 atoms, 480 k-points, spin-polarised): 59 s on 16 vCPUs (Intel Xeon).", "Together these used 51 vCPU-minutes."]}}